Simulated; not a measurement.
{"property": "binding of a point defect to a dislocation", "host": "SiC", "host_structure": "zinc-blende", "dislocation": "30° Shockley partial", "burgers_vector": "1/6⟨112⟩, 1.78 Å long", "line": "⟨110⟩", "glide_plane": "{111}", "core": "Si core", "form": "glide set, with its core atoms paired along the line", "defect": "N in place of Si", "series": ["Substitutes for Si, and its vacancy, at the 30° Shockley partial (Si core) in 3C-SiC, by defect", "N in place of Si at the dislocations of 3C-SiC, by dislocation"], "definition": "The defect's energy in the perfect crystal less that at its best place found at the core, each over the same cell without it, so that a positive value means attraction. The defect is defined by the atoms added and removed, and may take any shape. The main value has the Fermi level at the middle of each method's own gap, and on each side the charge that HSE06 makes stable there, among those found. The cores' own bands keep their filling. The guest has left its site and is bonded to Si, as when it changes places with a neighbour, both at the core and in the perfect crystal. No start had the guest and that neighbour far apart, which may be lower still.", "cell": "A periodic cell of 576 atoms, 12.3 Å long along the line, has two straight dislocations of opposite sign, joined by a ribbon of intrinsic stacking fault. Each lies 15 Å from the nearest other, and the cell was strained to cancel its mean stress, except along the line. The two cores are chemically unlike. One dislocation takes the defect.", "method": "Plane-wave PAW DFT in our DFT code, at 0 K, with no vibrations or spin–orbit coupling. Every run has a cutoff of 330 eV (the middle of its fade, and below the program's default for many elements) and Gaussian smearing of 0.01 eV. r²SCAN relaxed the structures, at its own lattice. The values in HSE06 and a dielectric-dependent r²SCAN hybrid (15.3% exact exchange, which is 1/ε∞ in r²SCAN) are single points on those. Each supercell's energy follows our DFT code's search for lower electronic states, magnetic ones included. The reference is a perfect supercell of 576 atoms with the same length along the line. Forces are under 0.02 eV/Å, at the k-point (¼, ¼, ¼). Charged cells have Kumagai and Oba's correction, with r²SCAN's static permittivity (a mean of 9.8), and the two cells are aligned by the potential at the atoms farthest from the cores. A charge counts only where our own test finds its carriers bound to the defect, and not spread through the cell or along a core. A carrier that only a hybrid's own relaxation would trap is missed.", "search": "At the core the learned potential PET-MAD made 62 relaxations, from unlike sites and from random leaps. At each charge of the main search another learned potential relaxed 42 starts. DFT relaxed 24 structures: the lowest of those and some sites picked for their strain or bonding, and at other charges its own lowest and some with a bond opened, and some in which the guest had changed places with a neighbour, on selected bonds only. The perfect crystal was searched likewise, with 11 in DFT, some from such a change of places.", "known_errors": "This kind of calculation missed its small check against measurements. In Si, r²SCAN binds neutral O 44% and neutral B 90% more strongly than measured, and neutral Au 53% more weakly, though measurements average over sites. A weaker check of sites, mostly against images of nitride alloys, passed with 9 of 10: in eight cases in GaN, AlN and diamond (four from one experiment) r²SCAN puts the solute on the observed side of the core, as its size alone would, and in GaN it picks the dislocation that gathers more Al, but not the one that gathers more Mg. Binding energies in other hosts, and the charge levels, are unchecked. In 15 repeats, a cell with 1.8 times the atoms changed r²SCAN's binding by 0.025 eV (3%) on average, and by up to 0.08 eV (20%) for a charged dopant in GaAs. In 5, a longer line changed it by 0.016 eV (1%) on average. In 29 random cases, two searches from different seeds, one twice as wide and neither with exchanges of atoms, gave main values within 0.05 eV in 25. For a vacancy and an interstitial in SiC they differed by 0.6 and 0.7 eV (19 and 66%). In 6 cases the energy at some charge differed by over 0.1 eV, so the other charges and the levels are less sure. On 67 bindings in 14 semiconductors, r²SCAN in VASP differed by 0.024 eV (2%) on average, and at most by 0.18 eV (43%), for Cu in InP. That leaves out five in which VASP ended in another spin state, and those in which it gave no value. In 58 tests of r²SCAN, PBEsol and RPBE on small cells, these settings gave forces within 0.5% of those at 600 eV with the default cores.", "charge": {"at_the_core": 1, "in_the_perfect_crystal": 1}, "binding_energy_eV": {"r²SCAN": 1.88, "HSE06": 1.85, "dielectric-dependent r²SCAN hybrid": 1.97}, "agreement": "All find attraction. They span 0.12 eV, or 6% of their mean size.", "by_charge": {"+2": {"r²SCAN at the core": "3 Si at 1.76–1.83 Å, 1.0 μB, but not stable while the clean core is neutral, so the core itself may hold these carriers", "r²SCAN in the perfect crystal": "not calculated"}, "+1": {"r²SCAN at the core": "3 Si at 1.77–1.82 Å, 0.0 μB", "r²SCAN in the perfect crystal": "3 Si at 1.78–1.79 Å, 0.0 μB", "binding_eV": {"r²SCAN": 1.88, "HSE06": 1.85}}, "0": {"r²SCAN at the core": "3 Si at 1.75–1.82 Å, 1.0 μB", "r²SCAN in the perfect crystal": "3 Si at 1.77 Å, 1.0 μB", "binding_eV": {"r²SCAN": 2.0, "HSE06": 1.97}}, "−1": {"r²SCAN at the core": "3 Si at 1.74–1.82 Å, 0.0 μB, but not stable while the clean core is neutral, so the core itself may hold these carriers", "r²SCAN in the perfect crystal": "3 C at 1.56–1.57 Å, 0.0 μB, and metastable, as freeing carriers to a band gains 3.81 eV"}}, "charge_levels": {"about": "Transitions between the charges that count, in eV above the perfect crystal's valence edge, so with no shallow, hydrogen-like ones. HSE06 has only the charges that r²SCAN makes stable, or nearly so, in or near its gap, at the core or in the crystal. The core's are given only within the window in which the clean core stays neutral, as judged by the clean array's bands and by opening a bond to trap two carriers.", "r²SCAN": {"crystal's_gap": 1.72, "in_the_perfect_crystal": {"+1/0": 1.31}, "window": [0.49, 1.72], "at_the_core": {"+1/0": 1.2}, "binding_eV_with_the_Fermi_level_at_the_window's_ends": [1.89, 2.0]}, "HSE06": {"crystal's_gap": 2.23, "in_the_perfect_crystal": {"+1/0": 1.73}, "window": [0.77, 2.23], "at_the_core": {"+1/0": 1.61}, "binding_eV_with_the_Fermi_level_at_the_window's_ends": [1.85, 1.97]}}, "by_place": {"about": "r²SCAN's binding at each unlike place that it relaxed, with the charge +1 there and in the perfect crystal. In the crystal the guest has changed places with a neighbour, so a place where it has kept its site is omitted, unless that is the best. Where the guest has left its site, x and y are its own, and the volume is that site's.", "columns": ["x from the core's middle (Å)", "y", "the clean site's volume (% over the crystal's)", "nearest atoms", "binding (eV)"], "rows": [[1.9, -0.3, 11.9, "3 Si at 1.77–1.82 Å", 1.88], [-1.7, -0.3, 11.1, "3 Si at 1.77–1.82 Å", 1.72], [0.1, 2.3, 11.9, "1 C + 3 Si at 1.77–1.89 Å", 1.16], [0.1, 2.3, 11.1, "1 C + 3 Si at 1.75–1.96 Å", 1.16], [-1.4, -0.1, 11.9, "1 C + 3 Si at 1.70–1.96 Å", 0.94], [1.6, -0.2, 11.1, "1 C + 3 Si at 1.73–1.98 Å", 0.87], [0.2, 2.4, -2.8, "3 Si at 1.77–1.80 Å", 0.15]]}, "structures_in_r²SCAN": {"about": "Of the main states. Atoms are given in Å from the guest, with z along the line, and at the core y normal to {111}. The crystal's nearest neighbours are 1.89 Å apart. A Löwdin charge depends on its basis, and suits only a comparison of the two places.", "clean_core": {"period_ang": 6.16, "in_6.16_ang_of_line": {"rings_of_3_4_5_or_7_atoms": {"5": 3}, "atoms_without_their_four_usual_neighbours": {"Si bonded to 3 C and 1 Si": 2}}, "shortest_and_longest_bonds_ang": {"Si–C": [1.84, 2.0], "Si–Si": [2.37, 2.37]}, "least_and_greatest_bond_angle_deg": [91, 124]}, "at_the_core": {"ang_from_the_core's_middle": 1.9, "side": "level with its middle", "clean_site's_Voronoi_volume_percent_over_the_crystal's": 11.9, "clean_site's_neighbours": {"C": 3, "Si": 1}, "electron's_potential_energy_at_the_clean_site_over_the_far_atoms'_eV": 0.42, "nearest_atoms": "3 Si at 1.77–1.82 Å", "ang_off_its_site": 2.17, "host_atoms_that_moved_over_0.3_bonds": 1, "Lowdin_charge_e": -0.95, "moment_added_to_the_cell_muB": 0.0, "charge_correction_eV": 0.09, "shape": "The guest has left its site and is bonded to Si, as when it changes places with a neighbour. The clean site is the one that it has left.", "atoms": ["N 0.00 0.00 0.00", "Si 0.75 0.67 -1.45", "Si -0.35 -1.75 -0.24", "Si 0.73 0.66 1.54", "C -2.25 1.17 1.04", "C 0.50 -2.44 1.30", "C 2.47 0.05 1.52", "C 2.49 0.05 -1.55", "C 0.79 2.56 -1.29", "C -0.13 0.05 -2.99", "C -0.21 0.07 3.06", "C 0.52 -2.45 -1.77", "C -1.90 2.49 0.46", "Si -0.07 3.19 0.29", "C 0.81 2.56 1.76", "C -2.21 -2.30 -0.53", "Si 2.33 -1.84 1.38", "C -3.31 0.27 0.66", "Si -0.39 -1.81 2.84"]}, "in_the_perfect_crystal": {"nearest_atoms": "3 Si at 1.78–1.79 Å", "ang_off_its_site": 2.13, "host_atoms_that_moved_over_0.3_bonds": 1, "Lowdin_charge_e": -0.94, "moment_added_to_the_cell_muB": 0.0, "charge_correction_eV": 0.09, "shape": "The guest has left its site and is bonded to Si, as when it changes places with a neighbour.", "atoms": ["N 0.00 0.00 0.00", "Si 1.73 0.43 0.00", "Si -0.86 0.43 -1.50", "Si -0.86 0.43 1.50", "C 0.00 -2.60 0.00", "C -0.89 2.30 -1.54", "C -0.89 2.30 1.54", "C 1.78 2.30 0.00", "C 2.62 -0.24 -1.52", "C 2.62 -0.24 1.52", "C -2.62 -0.24 -1.51", "C -2.62 -0.24 1.52", "C 0.00 -0.24 -3.04", "C 0.00 -0.24 3.04", "C -1.52 -2.75 0.00", "C 0.76 -2.75 -1.32", "C 0.76 -2.75 1.32"]}}, "run_times": ["r²SCAN relaxation of the host alone in the dipole's cell, with a search for lower electronic states, in our DFT code (576 atoms): 290 s on 16 vCPUs (AMD EPYC).", "a search of a defect's sites and shapes, with the learned potential PET-MAD, 2 runs (576 atoms): 448 to 516 s each on 16 vCPUs (AMD EPYC).", "r²SCAN relaxation of the defect in the dipole's cell, with a search for lower electronic states, in our DFT code, 24 runs (576 atoms): 18 to 44 s each on one H100.", "relaxations with a learned potential, and not DFT, 9 runs (576 atoms): 5 to 19 s each on one shared H100.", "r²SCAN relaxation of the host after the guest has left, in the dipole's cell, with a search for lower electronic states, in our DFT code, 4 runs (576 atoms): 20 to 37 s each on one H100.", "HSE06 single point of the defect in the dipole's cell, with a search for lower electronic states, in our DFT code, 4 runs (576 atoms): 29 to 79 s each on one H100.", "HSE06 single point of the host alone in the dipole's cell, with a search for lower electronic states, in our DFT code (576 atoms): 27 s on one H200.", "r²SCAN relaxation of carriers that the clean core traps, in the dipole's cell, with a search for lower electronic states, in our DFT code, 2 runs (576 atoms): 298 to 303 s each on 16 vCPUs (AMD EPYC).", "HSE06 single point of carriers that the clean core traps, in the dipole's cell, with a search for lower electronic states, in our DFT code (576 atoms): 28 s on one H200.", "dielectric-dependent r²SCAN hybrid single point of the defect in the dipole's cell, with a search for lower electronic states, in our DFT code (576 atoms): 39 s on one H100.", "dielectric-dependent r²SCAN hybrid single point of the host alone in the dipole's cell, with a search for lower electronic states, in our DFT code (576 atoms): 38 s on one H200.", "r²SCAN relaxation of the host alone in the perfect supercell, with a search for lower electronic states, in our DFT code (576 atoms): 245 s on 16 vCPUs (AMD EPYC).", "r²SCAN relaxation of the defect in the perfect supercell, with a search for lower electronic states, in our DFT code, 11 runs (576 atoms): 19 to 56 s each on one H100.", "HSE06 single point of the defect in the perfect supercell, with a search for lower electronic states, in our DFT code, 2 runs (576 atoms): 33 to 43 s each on one H100.", "HSE06 single point of the host alone in the perfect supercell, with a search for lower electronic states, in our DFT code (576 atoms): 29 s on one H200.", "dielectric-dependent r²SCAN hybrid single point of the defect in the perfect supercell, with a search for lower electronic states, in our DFT code (576 atoms): 40 s on one H100.", "dielectric-dependent r²SCAN hybrid single point of the host alone in the perfect supercell, with a search for lower electronic states, in our DFT code (576 atoms): 36 s on one H200."]}